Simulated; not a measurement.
{"formula": "Pd15Sn4Te", "space_group": "P4/mmm", "property": "electric field gradients and quadrupole couplings", "method": {"name": "r²SCAN", "program": "our DFT code", "known_error": "In our tests on 74 crystals, 83 quadrupole couplings of various elements lay typically 10% from the measured ones, and within 25% four times in five, though small ones can be far off."}, "notes": ["The gradients are for atoms at rest. Vzz is the tensor's principal value of largest size. A coupling is the size of eQVzz/h, for the isotope's tabulated quadrupole moment Q (Stone, IAEA, INDC(NDS)-0833, 2021). A site's number counts its element's sites in the structure's order.", "Spin–orbit coupling is left out, which can move the gradients at and beside Sn and Te. In our tests it moved some heavy elements' by next to nothing, and Bi's in Bi₂Se₃ by over half."], "caution": "Some of these results are doubtful; see the notes after them.", "structure": {"cell": {"a": 4.018, "c": 20.038}, "sites": [["Pd", "1a", 0, 0, 0], ["Pd", "2e", 0, 0.5, 0.5], ["Pd", "2g", 0, 0, 0.2009], ["Pd", "2g", 0, 0, 0.4002], ["Pd", "4i", 0, 0.5, 0.1032], ["Pd", "4i", 0, 0.5, 0.3008], ["Sn", "2h", 0.5, 0.5, 0.2029], ["Sn", "2h", 0.5, 0.5, 0.4011], ["Te", "1c", 0.5, 0.5, 0]], "relaxed_in": "r²SCAN", "starting_structure": "a calculated one from the Alexandria database"}, "values": {"sites": {"Pd1": {"Vzz_1e21_V_per_m2": -6.18, "asymmetry": 0.0, "Vzz_axis": "along c", "isotope": "105Pd", "quadrupole_coupling_size_MHz": 98.6, "highest_NQR_line_MHz": 29.6}, "Pd2": {"Vzz_1e21_V_per_m2": -8.24, "asymmetry": 0.09, "Vzz_axis": "at right angles to c", "isotope": "105Pd", "quadrupole_coupling_size_MHz": 131, "highest_NQR_line_MHz": 39.4}, "Pd3": {"Vzz_1e21_V_per_m2": -7.44, "asymmetry": 0.0, "Vzz_axis": "along c", "isotope": "105Pd", "quadrupole_coupling_size_MHz": 119, "highest_NQR_line_MHz": 35.6}, "Pd4": {"Vzz_1e21_V_per_m2": -7.91, "asymmetry": 0.0, "Vzz_axis": "along c", "isotope": "105Pd", "quadrupole_coupling_size_MHz": 126, "highest_NQR_line_MHz": 37.9}, "Pd5": {"Vzz_1e21_V_per_m2": -7.57, "asymmetry": 0.16, "Vzz_axis": "at right angles to c", "isotope": "105Pd", "quadrupole_coupling_size_MHz": 121, "highest_NQR_line_MHz": 36.1}, "Pd6": {"Vzz_1e21_V_per_m2": -8.12, "asymmetry": 0.05, "Vzz_axis": "at right angles to c", "isotope": "105Pd", "quadrupole_coupling_size_MHz": 130, "highest_NQR_line_MHz": 38.9}, "Sn1": {"Vzz_1e21_V_per_m2": -1.06, "asymmetry": 0.0}, "Sn2": {"Vzz_1e21_V_per_m2": null}, "Te": {"Vzz_1e21_V_per_m2": 13.9, "asymmetry": 0.0}}}, "ground_state": {"method": "r²SCAN", "program": "our DFT code", "energy_above_hull_meV_per_atom": 23, "magnetic_order": "none"}, "notes_on_the_results": {"notes": ["In 10²¹ V/m², Vzz comes out as −0.24 (asymmetry 0.00) at Sn2. That isn't given as a value, since it changes much with the k-points.", "At Pd1, a coarser mesh of k-points changes the gradient by 5%.", "By Löwdin's projections, Pd2's d orbitals hold 9.38 electrons, and dxy + dx²−y² − (dxz + dyz)/2 − dz² is −0.06, with z along the axis of Vzz; Pd4's d orbitals hold 9.38 electrons, and dxy + dx²−y² − (dxz + dyz)/2 − dz² is −0.05, with z along the axis of Vzz; Pd6's d orbitals hold 9.38 electrons, and dxy + dx²−y² − (dxz + dyz)/2 − dz² is −0.06, with z along the axis of Vzz. These counts move charge from anions to cations, so they compare only between sites with like neighbours, and to about 0.03 electron. A positive imbalance makes Vzz more positive, but uneven p orbitals, which aren't counted, often outweigh it.", "The gradient at Pd1, Pd2, Pd3, Pd4, Pd5 and Pd6 is what is left of large parts that cancel. In our repeats of gradients over 0.3 × 10²¹ V/m² that passed our other checks, our DFT code's and VASP's sizes differed by over a quarter at 3 of 36 sites of Pd and 12 of 55 of Pt.", "At Sn1 and Te, a coarser mesh of k-points may change the gradient by up to a quarter, or by 0.04 × 10²¹ V/m² where it is small."]}, "run_times": {"this_property": ["Our DFT code, r²SCAN single point with electric field gradients, 2 runs (20 atoms): 36 s (576 k-points) and 37 s (288 k-points) on 16 vCPUs (Intel Xeon).", "Our DFT code, r²SCAN single point (20 atoms, 676 k-points): 54 s on 16 vCPUs (Intel Xeon).", "Together these used 34 vCPU-minutes."]}}